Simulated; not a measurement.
{"formula": "Sr8Pt2In", "space_group": "C2/m", "property": "electric field gradients and quadrupole couplings", "method": {"name": "r²SCAN", "program": "dft", "known_error": "These runs use's own PAW data, which differ from the ground state's."}, "notes": ["The gradients are for atoms at rest. Vzz is the tensor's principal value of largest size. A coupling is the size of eQVzz/h, for the isotope's tabulated quadrupole moment Q (Stone, IAEA, INDC(NDS)-0833, 2021). A site's number counts its element's sites in the structure's order.", "Spin–orbit coupling is left out, which can move the gradients at and beside Pt and In. In our tests it moved some heavy elements' by next to nothing, and Bi's in Bi₂Se₃ by over half.", "We haven't compared a gradient at Pt with measurement, so the known error doesn't cover it."], "caution": "Some of these results are doubtful; see the notes after them.", "structure": {"cell": {"a": 9.785, "b": 14.255, "c": 6.092, "beta": 102.79}, "sites": [["Sr", "4g", 0, 0.2464, 0], ["Sr", "4i", 0.3767, 0, 0.2069], ["Sr", "8j", 0.193, 0.1344, 0.5816], ["Pt", "4h", 0, 0.3139, 0.5], ["In", "2a", 0, 0, 0]], "relaxed_in": "r²SCAN", "starting_structure": "a calculated one from the Alexandria database"}, "values": {"sites": {"Sr1": {"Vzz_1e21_V_per_m2": 5.19, "asymmetry": 0.91, "isotope": "87Sr", "quadrupole_coupling_size_MHz": 38.3, "highest_NQR_line_MHz": 5.94}, "Sr2": {"Vzz_1e21_V_per_m2": 6.45, "asymmetry": 0.58, "isotope": "87Sr", "quadrupole_coupling_size_MHz": 47.6, "highest_NQR_line_MHz": 7.72}, "Sr3": {"Vzz_1e21_V_per_m2": 3.55, "asymmetry": 0.6, "isotope": "87Sr", "quadrupole_coupling_size_MHz": 26.2, "highest_NQR_line_MHz": 4.23}, "Pt": {"Vzz_1e21_V_per_m2": -4.05, "asymmetry": 0.99}, "In": {"Vzz_1e21_V_per_m2": -1.51, "asymmetry": 0.57, "isotope": "115In", "quadrupole_coupling_size_MHz": 28.1, "highest_NQR_line_MHz": 4.56}}}, "ground_state": {"method": "r²SCAN", "program": "dft", "energy_above_hull_meV_per_atom": 87, "magnetic_order": "none"}, "notes_on_the_results": {"notes": ["By Löwdin's projections in the DFT code, Pt's d orbitals hold 9.18 electrons, and dxy + dx²−y² − (dxz + dyz)/2 − dz² is −0.01, with z along the axis of Vzz. These counts move charge from anions to cations, so they compare only between sites with like neighbours, and to about 0.03 electron. A positive imbalance makes Vzz more positive, but uneven p orbitals, which aren't counted, often outweigh it.", "The gradient at Pt is what is left of large parts that cancel.", "At Sr1, Sr2, Sr3 and In, a coarser mesh of k-points may change the gradient by up to a quarter, or by 0.04 × 10²¹ V/m² where it is small.", "Where the asymmetry is near 1, Vzz's sign and axis say little."]}, "run_times": {"this_property": ["r²SCAN single point with electric field gradients (11 atoms, 540 k-points): 2.7 min on 4 vCPUs (Intel Xeon).", "r²SCAN single point with electric field gradients on a coarser k-mesh as a check (11 atoms, 224 k-points): 85 s on 4 vCPUs (Intel Xeon).", "r²SCAN single point (11 atoms, 224 k-points): 24 s on 16 vCPUs (AMD EPYC).", "Together these used 23 vCPU-minutes."]}}